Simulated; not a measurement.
{"formula": "MgZr", "space_group": "P-3m1", "property": "orbital make-up of the electronic states", "method": {"name": "r²SCAN, with Löwdin's projections of the states", "program": "our DFT code", "known_error": "In our tests on 61 crystals, our DFT code and VASP agreed within 0.05 eV on a centre and 1 point on a share nine times in ten, but another choice of orbitals often changes a share by 10 to 60% of itself, and typically moves a centre by 0.1 eV, or by 0.3 for an early metal's d and 0.7 for a metal's p."}, "notes": ["Our DFT code projects the states on free atoms' orbitals, made orthogonal by Löwdin's method, and our own script averages over energy, so counts and shares are approximate.", "A shell's centre is the mean energy of the middle 80% of its filled states, over all its element's atoms, and its marks are the means around their 10% and 90% points. Its count includes its share of the bonds, so a formally empty shell has one too.", "Energies are from the Fermi level, and states are counted down to −17 eV. A shell may have gaps between its marks, so its centre is a mean and needn't be a level. Weight in a distant band can pull a mark far out, and the centre too.", "Densities of states are of both spins, and are converged to about 5%, except beside narrow peaks and in dips. Those at the Fermi level are averaged over about 0.1 eV, so beside a steep edge they take in its tail.", "The rest of the states lies in shells that aren't named, such as most elements' outer s, or in no orbital, as between the atoms. Most metals' empty p shells aren't projected on, so their neighbours' counts and shares take in part of that weight."], "values": {"filled_shells": {"Zr 4d": {"electrons_per_atom": 3.2, "centre_eV": -1.5, "lower_mark_eV": -2.8, "upper_mark_eV": -0.4}}, "states_at_the_fermi_level_per_eV_per_atom": 0.56, "mean_states_per_eV_per_atom_in_ranges_from_the_fermi_level": {"−1.5 to 0 eV": 0.81, "−0.3 to 0 eV": 0.65, "0 to 0.3 eV": 0.76, "0 to 1.5 eV": 0.93}, "shares_at_the_fermi_level_percent": {"Zr 4d": 61, "the rest": 39}, "states_at_the_fermi_level_per_eV_per_atom_of_its_element": {"Zr 4d": 0.68}}, "structure": {"cell": {"a": 3.215, "c": 10.407}, "sites": [["Mg", "2d", "1/3", "2/3", 0.1251], ["Zr", "2d", "1/3", "2/3", 0.6193]], "relaxed_in": "r²SCAN", "starting_structure": "a calculated one from the Alexandria database"}, "ground_state": {"method": "r²SCAN", "program": "our DFT code", "energy_above_hull_meV_per_atom": 58, "magnetic_order": "none"}, "notes_on_the_results": {"notes": ["Within 1.5 eV of the Fermi level the density of states, per eV and atom and averaged over about 0.1 eV, is highest (1.41) at +0.75 eV. It stays above half of that from +0.12 to +1.08 eV. Within 1.5 eV of the Fermi level it is lowest (0.52) at +1.20 eV.", "The remaining notes are on the crystal's structure and ground state.", "The crystal lies 58 meV per atom above another structure of this formula, one from OQMD in space group P4/nmm."]}, "run_times": {"this_property": ["Our DFT code, r²SCAN single point with density of states (4 atoms, 676 k-points, 3,703-point k-mesh for the density of states): 22 s on 4 vCPUs (Intel Xeon)."]}}